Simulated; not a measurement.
{"formula": "Fe4Rh2Pd2Pt", "space_group": "C2/m", "property": "plasma frequency and Fermi velocity", "method": {"name": "r²SCAN", "program": "The DFT code and BoltzTraP2 26.3.1", "known_error": "In our tests on 28 metals, its plasma frequencies missed the measured ones by 13% in the median and were mostly too high, most of all in the magnets Fe and FeSn, at 1.7 and 2.6 times the measured."}, "notes": ["BoltzTraP2 interpolated the bands from 3630 irreducible k-points. The sums over the Fermi surface are at 300 K, without spin–orbit coupling. The plasma frequency is Drude's, unscreened. All electrons are taken to have one mean free path λ, which isn't calculated. Correlations that make electrons heavier are left out.", "These are the figures of the magnetic order that is given, and can change much with that order.", "The remaining notes are on the crystal's structure and ground state.", "r²SCAN puts the magnetic metals Cr, Fe and Co too low in energy beside many of their compounds, so one that has been made can seem unstable, most of all where that element is among its competing phases.", "The magnetic orders were compared without spin–orbit coupling, which is strong on Rh, and can change which is lowest.", "r²SCAN can give a metal moments that are too large, or that the real one lacks, and can choose the wrong order."], "structure": {"cell": {"a": 11.728, "b": 3.663, "c": 6.085, "beta": 108.59}, "sites": [["Fe", "4i", 0.2271, 0, 0.334], ["Fe", "4i", 0.4466, 0, 0.6697], ["Rh", "4i", 0.1126, 0, 0.6525], ["Pd", "4i", 0.332, 0, 0.9915], ["Pt", "2a", 0, 0, 0]], "relaxed_in": "r²SCAN", "starting_structure": "a calculated one from the Alexandria database"}, "values": {"plasma_frequency_eV": 4.74, "rms_fermi_velocity_1e5_m_per_s": 4.42, "resistivity_times_mean_free_path_1e-16_ohm_m2": 12.9, "lowest_plasma_frequency_eV": 4.16, "highest_plasma_frequency_eV": 5.32, "resistivity_times_mean_free_path_along_best_axis_1e-16_ohm_m2": 9.33, "resistivity_times_mean_free_path_along_worst_axis_1e-16_ohm_m2": 17.5, "spin_polarisation_of_current_percent": 65}, "ground_state": {"method": "r²SCAN", "program": "dft", "energy_above_hull_meV_per_atom": 95, "magnetic_order": "ferromagnetic"}, "notes_on_the_results": {"notes": ["The plasma frequency is 5.32 eV along b, 4.67 at 8° from a and 4.16 at 8° from the normal to the ab plane, with a root mean square of 4.74.", "The resistivity times λ is 9.33 × 10⁻¹⁶ Ω m² along b, 14.5 at 3° from a and 17.5 at 3° from the normal to the ab plane, with a harmonic mean of 12.9.", "The mean plasma frequency is 4.30 eV for the majority spin and 1.98 eV for the minority spin, which add in squares. In these sums the two spins have 0.16 and 0.44 states per eV and atom, with root-mean-square velocities of 7.73 and 2.17 × 10⁵ m/s. With one relaxation time, the current's spin polarisation is 65%, in favour of the majority spin."]}, "run_times": {"this_property": ["r²SCAN single point with band energies, 19 runs (9 atoms, 784 k-points, spin-polarised): from 43 s (bands at 310 k-points) to 1.9 min (bands at 320 k-points) on 16 vCPUs (Intel Xeon), summing to 19 min.", "BoltzTraP2, band interpolation and Boltzmann transport, 3 runs (9 atoms, 15 bands): from 24 s (180 irreducible k-points) to 26 s (1,241 irreducible k-points) on 4 vCPUs (AMD EPYC), summing to 75 s.", "BoltzTraP2, band interpolation and Boltzmann transport (9 atoms, 15 bands, 3,630 irreducible k-points): 54 s on 32 vCPUs (Intel Xeon).", "Together these used 5.7 vCPU-hours."]}}